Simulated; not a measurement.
{"formula": "Ba2PtH6", "space_group": "Cmce", "property": "Seebeck coefficient against doping and temperature", "of": {"carriers": "electrons"}, "method": {"name": "Boltzmann equation at a constant relaxation time, on r²SCAN's bands with spin–orbit coupling", "program": "The DFT code and BoltzTraP2 26.3.1", "known_error": "In our only tests with gaps over 1 eV in r²SCAN, on three oxides and TiCoSb, whose gaps reach 2.2 eV, it fell short of all 14 measured coefficients, typically by a third."}, "notes": ["BoltzTraP2 interpolated the bands from 585 k-points that symmetry leaves distinct, and misses further points near the edges by about 2 meV.", "Each mass is that of one parabolic band with as many electrons and the same conductivity or Seebeck coefficient.", "The values without an axis are for grains of all orientations side by side.", "While one sign of carrier conducts, the coefficient depends on how the relaxation time changes with energy, and not on its length. The second set of values has scattering in proportion to the density of states, which in doped crystals missed measurements by more, nearly always falling short, and sometimes had the wrong sign.", "The highest power factor is sought among the dopings of 10¹⁷ to 10²¹ per cm³ that give the coefficient the carriers' own sign, and leave the Fermi level within 0.5 eV of the gap.", "Doping only moves the Fermi level in the static crystal's bands, which is crude at 10²¹ per cm³. Phonon drag and polarons are left out, and whether the crystal can be so doped or so heated isn't calculated.", "The remaining notes are on the crystal's structure and ground state.", "The gap in r²SCAN is typically 20 to 30% too narrow, by our tests."], "values": {"net_doping_per_cm3": [1e+18, 1e+19, 1e+20, 1e+21], "seebeck_coefficient_microvolt_per_K": {"300 K": [-533, -338, -160, -55], "600 K": [-640, -442, -252, -104], "900 K": [-703, -505, -310, -139]}, "seebeck_coefficient_with_scattering_by_density_of_states_microvolt_per_K": {"300 K": [-457, -265, -105, -7], "600 K": [-563, -366, -180, -45], "900 K": [-626, -428, -236, -84]}, "seebeck_coefficient_by_axis_microvolt_per_K": {"a": {"300 K": [-527, -331, -154, -29], "600 K": [-620, -423, -231, -70], "900 K": [-676, -478, -283, -116]}, "b": {"300 K": [-555, -358, -174, -60], "600 K": [-656, -458, -266, -112], "900 K": [-716, -518, -322, -146]}, "c": {"300 K": [-522, -327, -153, -58], "600 K": [-634, -437, -248, -106], "900 K": [-700, -502, -308, -139]}}, "conductivity_over_relaxation_time_1e18_per_ohm_m_s": {"300 K": [0.059, 0.59, 5.7, 48], "600 K": [0.054, 0.54, 5.3, 45], "900 K": [0.049, 0.49, 4.8, 43]}, "conductivity_over_relaxation_time_by_axis_1e18_per_ohm_m_s": {"a": {"300 K": [0.031, 0.31, 2.9, 19], "600 K": [0.026, 0.26, 2.5, 17], "900 K": [0.021, 0.21, 2.0, 15]}, "b": {"300 K": [0.055, 0.56, 6.0, 58], "600 K": [0.059, 0.59, 6.0, 57], "900 K": [0.057, 0.57, 5.7, 54]}, "c": {"300 K": [0.09, 0.89, 8.3, 65], "600 K": [0.077, 0.77, 7.4, 63], "900 K": [0.069, 0.68, 6.7, 59]}}, "fermi_level_above_the_conduction_band_bottom_eV": {"300 K": [-0.09, -0.03, 0.05, 0.22], "600 K": [-0.24, -0.12, 0.01, 0.2], "900 K": [-0.43, -0.25, -0.06, 0.18]}, "conductivity_mass_in_electron_masses": {"300 K": [0.48, 0.48, 0.49, 0.59], "600 K": [0.52, 0.52, 0.53, 0.62], "900 K": [0.58, 0.58, 0.58, 0.66]}, "seebeck_mass_in_electron_masses": {"300 K": [1.4, 1.4, 1.5, 1.9], "600 K": [1.6, 1.6, 1.6, 1.9], "900 K": [1.7, 1.7, 1.7, 1.8]}, "highest_power_factor_over_relaxation_time_1e10_W_per_m_K2_s": {"300 K": 16, "600 K": 50, "900 K": 83}, "doping_at_that_power_factor_per_cm3": {"300 K": 2e+20, "600 K": 9e+20, "900 K": 9e+20}, "seebeck_coefficient_at_that_power_factor_microvolt_per_K": {"300 K": -112, "600 K": -112, "900 K": -147}, "gap_of_these_bands_eV": 2.02}, "structure": {"cell": {"a": 14.505, "b": 5.991, "c": 5.992}, "sites": [["Ba", "8d", 0.3584, 0, 0], ["Pt", "4a", 0, 0, 0], ["H", "8d", 0.114, 0, 0], ["H", "8e", 0.25, 0.2502, 0.25], ["H", "8f", 0, 0.1965, 0.1965]], "relaxed_in": "r²SCAN", "starting_structure": "a calculated one from the Materials Project"}, "ground_state": {"method": "r²SCAN", "program": "dft", "energy_above_hull_meV_per_atom": 0, "magnetic_order": "none"}, "notes_on_the_results": {"notes": ["The bands have a gap of 2.02 eV, against a gap of 2.10 eV without spin–orbit coupling.", "Within 0.3 eV of their bottom, the conduction bands have minima at a point near k = (1, 0, 0.43) (2 valleys) and at a point near k = (0, 0.44, 0) (2 valleys, 0.02 eV higher). Here k is in the reciprocal axes of the conventional cell. Valleys with a barrier of under 15 meV between them count as one."]}, "run_times": {"this_property": ["r²SCAN+SOC single point with band energies, 4 runs (18 atoms, 36 k-points): from 14 s (bands at 37 k-points) to 41 s (bands at 132 k-points) on 16 vCPUs (Intel Xeon), summing to 2.1 min.", "BoltzTraP2, band interpolation and Boltzmann transport (18 atoms, 7 bands, 585 irreducible k-points): 12 s on 4 vCPUs (Intel Xeon).", "BoltzTraP2, band interpolation and search for valleys (18 atoms, 7 bands, 585 irreducible k-points): 11 s on 4 vCPUs (AMD EPYC).", "Together these used 35 vCPU-minutes."]}}